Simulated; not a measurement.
{"material": "amorphous SiO₂/largely crystalline HfO₂ with an oxide layer of 75% Tl and 25% La", "family": "dipole layers between amorphous silica and largely crystalline hafnia", "design": {"dopant": "Tl", "codopant": "La", "share": 25}, "added_cations_1e14_per_cm2": {"La": 1.81, "Tl": 5.44}, "method": "Learned potentials made this structure. NEP89 quenched the two films, and PET-MAD relaxed them, and then, with every mass set to 25 u, melted the middle of the stack at 5000 K, held it at 3200 K for 4.5 ps, cooled it to 1400 K in 9 ps and then to 100 K, and relaxed it. r²SCAN at 500 eV (PAW, Γ point, dipole correction) then relaxed it for up to 12 steps, towards 0.12 eV/Å. Atoms tagged 0 stayed where the potentials put them, and those tagged 2 moved as one body. The undoped stacks' and crystalline oxides' values were calculated beforehand in the DFT code, with the same PAW files. A threshold shift is the vacuum step of a blank, which is the same stack with a layer of HfO₂, less this stack's.", "check_against_measurements": "This method missed its check: for six elements, differences between mean shifts were 0.32 V off, where 0.25 was allowed and predicting no change gives 0.44. That supports a large change's direction, and not its size. The other quantities are unchecked. No measured shift was compared for Tl.", "limits": "There is no silicon channel, gate metal or fixed charge, and the layer was put at the interface by hand. The potentials have no explicit long-range electrostatics. PET-MAD's energies favour large dipoles more than r²SCAN's do, so it probably exaggerates differences between layers. The slab's free faces can set its gap. The melt's height is fixed by an assumed volume for each oxide, which the added thickness mostly repeats.", "note": "This is one small glass. Its step scatters from glass to glass by 0.6 to 1.2 V, depending on the layer, so only the mean of many is a prediction. A state's shares are as the DFT code divides it among the atoms, and another division would give other shares.", "zero_of_the_shifts": "The blank only adds HfO₂ to HfO₂, which should shift nothing, yet its vacuum step lies 0.26 ± 0.05 V from that of the stack with no layer, for an unknown cause. So the zero of these shifts is unsure by about that much, and those from the blank were mostly more negative than the measured ones.", "threshold_shift_of_all_cells_V": {"mean": -1.09, "standard_error": 0.087, "cells": 125, "mean_from_the_stack_with_no_layer": -0.82}, "r2SCAN": {"vacuum_step_hafnia_less_silica_eV": -1.216, "slab_gap_eV": 3.511, "highest_filled_state_shares": {"O": 0.92, "Si": 0.0, "Hf": 0.04, "Tl": 0.03, "La": 0.0}, "lowest_empty_state_shares": {"O": 0.34, "Si": 0.0, "Hf": 0.08, "Tl": 0.54, "La": 0.04}, "threshold_shift_V": 0.114, "largest_force_left_eV_per_angstrom": 0.193, "dopants": {"La": {"effective_coordination_number": 5.47, "oxygen_bond_angstrom": 2.434, "share_of_its_oxygens_on_Si": 0.5, "share_of_its_oxygens_on_Hf": 0.5}, "Tl": {"effective_coordination_number": 4.81, "oxygen_bond_angstrom": 2.836, "share_of_its_oxygens_on_Si": 0.43, "share_of_its_oxygens_on_Hf": 0.6}}, "Si_O_Si_bridges": 46, "oxygens_on_one_Si": 5, "O_O_bonds": 0}, "structure_from_the_learned_potentials": {"cell_angstrom": [10.5, 10.5, 29.0], "elements": "O Si O Si O O Si Si O Si O Si O O O O Si O O O O Si Si O O O Si O O O O O Si O O O O Si O O O O Si O O Si Si Si O O O Si O O Si O O O O O O Si Si O O O O O Si Si Si Si O O O O O Hf O Hf O Hf O O O O Hf O O O Hf O O O Hf Hf O O O O O Hf O O O Hf O O O O O Hf Hf Hf Hf Hf Hf O O Hf O O O O Hf Hf O Hf O O Hf O Hf O O O O Hf Hf Hf O O O O Tl O La O O Tl Tl O Tl O O Tl Tl La", "tags": "11000111100000111010100001100110101010001001010000001100100111111111110012121112111122121221121111122122122212211212212221221212222211112212121111111111111111", "positions_angstrom": [[5.09, 2.32, 14.005], [8.703, 1.54, 12.919], [5.775, 4.204, 5.424], [0.482, 7.724, 6.067], [7.397, 4.171, 7.434], [3.018, 3.411, 9.713], [6.836, 9.903, 11.657], [7.768, 7.084, 10.912], [7.931, 2.657, 11.99], [7.151, 4.893, 5.987], [1.87, 5.605, 8.302], [2.647, 4.184, 8.313], [4.549, 8.046, 6.325], [10.038, 4.964, 7.298], [6.871, 2.64, 9.526], [6.279, 6.465, 10.776], [5.159, 7.065, 9.76], [0.224, 9.252, 5.523], [8.014, 7.6, 9.391], [6.677, 8.81, 7.438], [7.963, 0.093, 12.8], [1.114, 0.074, 5.975], [10.056, 5.0, 5.667], [2.691, 8.866, 8.228], [0.391, 0.531, 7.343], [0.708, 5.797, 12.347], [2.983, 1.853, 10.234], [0.072, 7.45, 7.642], [1.223, 1.496, 5.194], [10.351, 6.043, 9.828], [3.664, 0.707, 9.267], [8.544, 4.627, 5.163], [3.547, 9.58, 9.422], [0.797, 4.043, 5.187], [5.415, 9.092, 12.105], [3.434, 2.932, 5.478], [7.106, 9.985, 10.01], [5.918, 7.465, 6.956], [4.088, 4.281, 7.577], [10.306, 6.548, 5.185], [3.315, 8.055, 13.256], [8.363, 1.619, 7.528], [0.286, 5.98, 8.323], [10.326, 3.676, 10.886], [2.669, 10.062, 6.028], [6.574, 2.391, 11.091], [9.507, 0.617, 8.151], [7.537, 9.067, 8.783], [5.611, 6.534, 8.248], [2.092, 7.518, 6.015], [8.942, 9.605, 8.256], [4.738, 3.371, 6.381], [10.205, 1.409, 12.212], [9.585, 1.315, 9.631], [7.131, 2.637, 7.918], [1.788, 3.089, 7.44], [0.496, 5.345, 17.873], [5.706, 2.26, 7.151], [6.842, 6.506, 6.019], [8.663, 5.86, 11.579], [6.06, 0.94, 11.525], [10.484, 2.06, 10.729], [3.945, 8.39, 11.843], [5.461, 3.463, 11.665], [3.931, 6.98, 10.879], [4.941, 8.691, 9.407], [7.809, 8.386, 11.874], [2.962, 9.353, 10.926], [4.319, 2.828, 12.664], [10.203, 5.287, 11.242], [1.808, 2.898, 5.803], [3.081, 8.616, 6.663], [6.911, 6.807, 18.568], [1.863, 8.982, 23.833], [7.164, 9.564, 18.111], [5.363, 8.979, 23.829], [1.605, 7.719, 19.54], [0.126, 9.314, 19.589], [9.443, 7.707, 18.949], [3.614, 2.582, 23.395], [3.749, 6.244, 17.749], [3.452, 6.519, 19.653], [8.856, 5.106, 20.09], [6.432, 7.726, 15.992], [3.616, 4.052, 22.004], [7.115, 4.05, 22.013], [5.403, 6.169, 16.748], [1.872, 6.538, 23.778], [0.769, 4.581, 14.969], [0.113, 4.054, 22.017], [7.113, 2.577, 23.4], [4.348, 1.076, 18.534], [5.683, 10.262, 20.146], [8.863, 6.538, 23.785], [3.612, 9.831, 19.198], [0.126, 6.136, 19.599], [2.992, 9.335, 17.421], [8.792, 9.962, 20.226], [1.907, 5.238, 20.218], [1.867, 3.73, 23.825], [7.117, 1.325, 21.814], [6.322, 1.054, 18.519], [3.622, 6.58, 21.819], [0.106, 1.328, 21.819], [6.079, 4.41, 17.433], [5.366, 5.169, 22.301], [0.111, 9.3, 22.02], [7.116, 6.578, 21.823], [9.855, 8.207, 16.118], [3.612, 9.3, 22.013], [8.861, 3.729, 23.833], [8.139, 7.757, 17.048], [0.102, 6.024, 16.109], [3.615, 7.831, 23.406], [4.941, 3.077, 15.853], [0.113, 7.833, 23.413], [8.863, 5.17, 22.309], [0.264, 10.093, 17.85], [5.365, 1.286, 23.765], [7.114, 7.83, 23.409], [3.612, 1.325, 21.814], [1.238, 0.09, 15.012], [7.116, 9.297, 22.015], [5.365, 6.536, 23.779], [1.266, 9.183, 16.326], [0.112, 2.582, 23.403], [5.197, 5.2, 20.142], [5.364, 10.414, 22.296], [0.115, 6.58, 21.828], [8.861, 8.981, 23.837], [1.862, 10.417, 22.302], [5.361, 3.728, 23.826], [6.885, 8.611, 19.837], [1.894, 10.353, 20.148], [9.05, 2.15, 14.354], [1.647, 7.262, 15.58], [1.862, 1.29, 23.77], [8.862, 10.417, 22.303], [6.923, 4.722, 19.28], [1.866, 5.17, 22.303], [8.592, 5.935, 16.381], [8.86, 1.287, 23.776], [7.158, 2.709, 19.224], [4.788, 5.084, 15.213], [8.848, 1.35, 16.509], [3.537, 1.713, 11.751], [1.451, 2.373, 14.53], [1.427, 1.518, 10.327], [4.739, 8.109, 19.637], [4.887, 9.728, 14.998], [10.426, 8.921, 12.71], [3.071, 3.718, 13.181], [7.588, 4.752, 13.882], [3.11, 2.664, 16.11], [6.186, 1.639, 16.626], [9.837, 2.445, 19.659], [2.75, 2.75, 19.432], [2.58, 5.91, 13.778]]}, "structure_after_r2SCAN": {"cell_angstrom": [10.5, 10.5, 29.0], "elements": "O Si O Si O O Si Si O Si O Si O O O O Si O O O O Si Si O O O Si O O O O O Si O O O O Si O O O O Si O O Si Si Si O O O Si O O Si O O O O O O Si Si O O O O O Si Si Si Si O O O O O Hf O Hf O Hf O O O O Hf O O O Hf O O O Hf Hf O O O O O Hf O O O Hf O O O O O Hf Hf Hf Hf Hf Hf O O Hf O O O O Hf Hf O Hf O O Hf O Hf O O O O Hf Hf Hf O O O O Tl O La O O Tl Tl O Tl O O Tl Tl La", "tags": "11000111100000111010100001100110101010001001010000001100100111111111110012121112111122121221121111122122122212211212212221221212222211112212121111111111111111", "positions_angstrom": [[4.874, 2.254, 13.983], [8.508, 1.506, 12.927], [5.775, 4.204, 5.424], [0.482, 7.724, 6.067], [7.397, 4.171, 7.434], [2.968, 3.39, 9.712], [6.705, 9.856, 11.652], [7.692, 7.079, 10.898], [7.735, 2.637, 12.036], [7.151, 4.893, 5.987], [1.87, 5.605, 8.302], [2.647, 4.184, 8.313], [4.549, 8.046, 6.325], [10.038, 4.964, 7.298], [6.821, 2.639, 9.529], [6.202, 6.466, 10.763], [5.106, 7.074, 9.728], [0.224, 9.252, 5.523], [7.987, 7.592, 9.39], [6.677, 8.81, 7.438], [7.778, 0.059, 12.815], [1.114, 0.074, 5.975], [10.056, 5.0, 5.667], [2.691, 8.866, 8.228], [0.391, 0.531, 7.343], [0.556, 5.805, 12.327], [2.88, 1.832, 10.218], [0.072, 7.45, 7.642], [1.223, 1.496, 5.194], [10.304, 5.999, 9.811], [3.557, 0.694, 9.25], [8.544, 4.627, 5.163], [3.508, 9.572, 9.438], [0.797, 4.043, 5.187], [5.284, 9.019, 12.109], [3.434, 2.932, 5.478], [7.092, 9.956, 10.024], [5.918, 7.465, 6.956], [4.088, 4.281, 7.577], [10.306, 6.548, 5.185], [3.161, 7.861, 13.197], [8.363, 1.619, 7.528], [0.286, 5.98, 8.323], [10.181, 3.656, 10.9], [2.669, 10.062, 6.028], [6.422, 2.351, 11.078], [9.507, 0.617, 8.151], [7.537, 9.067, 8.783], [5.611, 6.534, 8.248], [2.092, 7.518, 6.015], [8.942, 9.605, 8.256], [4.738, 3.371, 6.381], [10.028, 1.4, 12.209], [9.511, 1.282, 9.638], [7.131, 2.637, 7.918], [1.788, 3.089, 7.44], [-0.269, 5.029, 17.734], [5.706, 2.26, 7.151], [6.842, 6.506, 6.019], [8.548, 5.832, 11.531], [5.918, 0.881, 11.456], [10.365, 2.055, 10.738], [3.832, 8.282, 11.818], [5.264, 3.396, 11.648], [3.843, 6.937, 10.778], [4.915, 8.705, 9.407], [7.686, 8.351, 11.89], [2.884, 9.301, 10.92], [4.098, 2.755, 12.646], [10.071, 5.266, 11.221], [1.808, 2.898, 5.803], [3.081, 8.616, 6.663], [6.132, 6.42, 18.521], [0.986, 8.512, 23.784], [6.325, 9.206, 18.088], [4.486, 8.509, 23.78], [0.741, 7.272, 19.524], [-0.71, 8.882, 19.55], [8.65, 7.284, 18.828], [2.737, 2.112, 23.346], [2.919, 5.775, 17.714], [2.596, 6.1, 19.619], [8.041, 4.671, 20.035], [5.696, 7.422, 15.999], [2.739, 3.582, 21.955], [6.238, 3.58, 21.964], [4.682, 5.904, 16.886], [0.995, 6.068, 23.728], [0.337, 4.394, 14.88], [-0.764, 3.584, 21.967], [6.236, 2.107, 23.35], [3.521, 0.792, 18.597], [4.823, 9.842, 20.116], [7.986, 6.068, 23.735], [2.8, 9.523, 19.264], [-0.688, 5.69, 19.514], [2.225, 9.036, 17.472], [7.924, 9.47, 20.18], [1.049, 4.766, 20.14], [0.99, 3.26, 23.776], [6.24, 0.855, 21.764], [5.492, 0.683, 18.54], [2.744, 6.11, 21.77], [-0.772, 0.858, 21.769], [5.378, 4.076, 17.434], [4.489, 4.699, 22.252], [-0.766, 8.83, 21.97], [6.239, 6.108, 21.773], [9.166, 7.936, 16.064], [2.735, 8.83, 21.963], [7.984, 3.259, 23.784], [7.464, 7.395, 16.982], [-0.533, 5.77, 15.966], [2.738, 7.361, 23.356], [4.486, 2.862, 15.842], [-0.764, 7.363, 23.363], [7.986, 4.7, 22.26], [-0.527, 9.764, 17.85], [4.487, 0.816, 23.716], [6.236, 7.36, 23.36], [2.735, 0.855, 21.764], [0.662, -0.156, 15.002], [6.238, 8.827, 21.965], [4.488, 6.066, 23.729], [0.563, 8.936, 16.318], [-0.765, 2.112, 23.354], [4.341, 4.79, 20.092], [4.487, 9.944, 22.247], [-0.762, 6.11, 21.778], [7.984, 8.511, 23.788], [0.985, 9.947, 22.252], [4.484, 3.258, 23.776], [6.043, 8.216, 19.771], [1.017, 9.905, 20.125], [8.899, 1.976, 14.399], [1.01, 7.074, 15.528], [0.984, 0.82, 23.72], [7.984, 9.947, 22.253], [6.111, 4.3, 19.328], [0.989, 4.7, 22.254], [7.929, 5.653, 16.18], [7.982, 0.817, 23.727], [6.342, 2.316, 19.241], [4.288, 4.891, 15.227], [8.105, 0.554, 16.205], [3.418, 1.604, 11.723], [0.939, 2.19, 14.406], [1.318, 1.545, 10.351], [3.881, 7.7, 19.558], [4.318, 9.455, 15.042], [10.451, 8.859, 12.608], [2.804, 3.603, 13.121], [6.725, 5.105, 13.63], [2.636, 2.422, 16.036], [5.49, 1.31, 16.667], [9.035, 1.965, 19.608], [1.684, 2.494, 18.398], [2.25, 5.77, 13.881]]}, "run_times": ["melt and quench of 2 cells with the learned potential PET-MAD, 64 runs (158 atoms): 2,806 to 4,915 s each on 4 vCPUs (AMD EPYC, Intel Xeon).", "r²SCAN relaxation, 125 runs (158 atoms): 82 to 870 s each on 16 vCPUs (AMD EPYC, Intel Xeon).", "HSE06 single point, 4 runs (158 atoms): 416 to 994 s each on 16 vCPUs (AMD EPYC, Intel Xeon)."]}